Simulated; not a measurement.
{"formula": "ZrNiAs", "space_group": "P-6m2", "property": "optical response and colour of a metal", "method": {"name": "r²SCAN", "program": "dft", "known_error": "In our tests on 21 metals, its reflectance near 633 nm missed the measured one by 4 percentage points in the median, but by 19 to 28 in copper, TiN and AuAl₂, and in an earlier test by 38 in VN."}, "notes": ["The spectrum is that of independent particles, without local fields or spin–orbit coupling. The free electrons' damping isn't calculated, but taken as 0.1 eV. The transitions between bands are smeared by 0.1 eV, and their lifetimes, which would smooth peaks and dips, are left out.", "A reflectance is a flat surface's at normal incidence, and the colour is that of its mirror reflection in daylight. They and ε are means over polarisations. The film is free-standing and has that mean ε, and the sunlight is AM1.5G. The sphere is far smaller than the wavelength, and a value for a range is a mean over photon energy. The dip is the lowest clear local minimum from 390 to 750 nm, and its place is only rough.", "The lowest plasmon is taken as the first energy at which ε₁ rises through zero with an ε₂ under 2, or under 5 if that zero is sharp. The strongest peak of energy loss can lie far higher. Over 8 eV ε₁ often grazes zero, so the plasmon can be many eV wide, and another zero could have counted. Its energy hasn't been tested against measurement."], "values": {"unscreened_plasma_energy_of_free_electrons_eV": 4.19, "least_unscreened_plasma_energy_over_polarisations_eV": 4.02, "polarisation_of_plasmon_and_onset": "along c", "lowest_plasmon_eV": 17.47, "interband_onset_eV": null, "reflectance_percent": {"450 nm": 42, "550 nm": 45, "633 nm": 45, "650 nm": 45}, "permittivity_at_633_nm": {"ε1": 6.9, "ε2": 16}, "dip_in_reflectance": {"wavelength_nm": 400, "reflectance_percent": 41}, "interband_ε2": {"0.5 eV": 5.9, "0.75 eV": 7.5, "1 eV": 13, "1.25 eV": 19, "1.5 eV": 22, "2 eV": 16, "3 eV": 12, "5 eV": 10}, "colour_CIELAB": {"L*": 73, "a*": -1, "b*": 2, "C*": 2}, "sunlight_absorbed_by_an_opaque_piece_percent": 52, "daylight_through_a_10_nm_film_percent": 28, "width_of_hyperbolic_range_eV": 0.0, "absorption_of_a_small_sphere_in_water_um2_per_um3": {"400 to 700 nm": 13, "700 to 1350 nm": 5.3}, "mean_interband_ε2_from_800_to_2500_nm": 14}, "structure": {"cell": {"a": 3.892, "c": 3.652}, "sites": [["Zr", "1a", 0, 0, 0], ["Ni", "1d", "1/3", "2/3", 0.5], ["As", "1f", "2/3", "1/3", 0.5]], "relaxed_in": "r²SCAN", "starting_structure": "a calculated one from the Alexandria database"}, "ground_state": {"method": "r²SCAN", "program": "dft", "energy_above_hull_meV_per_atom": 0, "magnetic_order": "none"}, "notes_on_the_results": {"notes": ["The free electrons' plasma energy is 4.19 eV (4.0 across c and 4.5 along c). The plasmon is given for light polarised along c, where the crystal conducts best. That polarisation's ε₁ first rises through zero at 0.85 eV, but with an ε₂ of 11 that is too damped to count as a plasmon. The lowest zero that is sharp, or has little loss, is the plasmon at 17.47 eV.", "Up to 8 eV, the mean ε₂ of the transitions between bands has local peaks of 23 at 1.4 eV, 16 at 3.5 eV, 9.9 at 6.0 eV and 11 at 7.1 eV. For light polarised along c, the ε₂ of the transitions between bands is already over 1 at 0.3 eV, the lowest energy that is looked at, so no onset is given. A clear window, in which it stays under 1 just above the plasmon, is looked for only where the plasmon lies under 5 eV.", "At 633 nm, depending on the polarisation, it reflects 46% across c and 43% along c, a contrast of 3 points.", "The absorption of a small sphere of it in water has no strong, clear peak between 0.5 and 5 eV, but rises to 44 μm² per μm³ by 5 eV. The sphere's plasmon needs ε₁ near −3.5 and a small ε₂.", "From 4.40 eV to 5.82 eV, ε₁ is negative for one polarisation and positive for another, and that is the widest of several such stretches. But to count as hyperbolic it has to be larger in size than ε₂ in both, and no such range is 0.05 eV wide. Within that stretch it comes nearest at 5.24 eV, where ε is −4.0 + 8.6i across c and 4.2 + 8.9i along c.", "The remaining notes are on the crystal's structure and ground state.", "The crystal's relaxation began in space group Imm2 with 6 atoms in the primitive cell, and ended within 0.03 Å of the higher symmetry of space group P-6m2."]}, "run_times": {"this_property": ["r²SCAN single point with independent-particle optics (3 atoms, 1,452 k-points, 49 bands, k·p interpolation between the k-points): 49 s on 4 vCPUs (Intel Xeon)."]}}